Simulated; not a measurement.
{"formula": "InB3O6", "space_group": "Ibam", "property": "elastic stiffness", "method": {"name": "r²SCAN, from the stresses under strains of about 1% with the atoms relaxed, at 0 K", "program": "dft", "known_error": "In our tests of r²SCAN on semiconductors and insulators without moments, the bulk modulus was typically 6% from the measured one (167 crystals), and the shear modulus 4%, mostly too high (57)."}, "notes": ["The constants are the independent ones, in Voigt's notation, with x along a and y in the plane of a and b.", "The first three moduli are a polycrystal's, as Hill's means of Reuss's and Voigt's bounds, and they give the sound speeds and the Debye temperature. The hydrostatic bulk modulus is a single crystal's, in the limit of zero pressure. The minimum conductivity is Cahill's estimate of what vibrations alone would carry in the same solid fully disordered, at high temperature, and isn't the crystal's.", "An elastically stable crystal can still have unstable vibrations.", "The remaining notes are on the crystal's structure and ground state.", "The gap in r²SCAN is typically 20 to 30% too narrow, by our tests."], "values": {"bulk_modulus_GPa": 162, "shear_modulus_GPa": 60.8, "young_modulus_GPa": 162, "poisson_ratio": 0.33, "elastically_stable": true, "elastic_constants_GPa": {"C11": 200, "C12": 92.1, "C13": 97.0, "C22": 340, "C23": 139, "C33": 321, "C44": 66.0, "C55": 51.4, "C66": 32.3}, "density_g_per_cm3": 4.37, "hydrostatic_bulk_modulus_GPa": 155, "bulk_modulus_bounds_GPa": [155, 169], "shear_modulus_bounds_GPa": [56.0, 65.5], "universal_anisotropy_index": 0.93, "bulk_over_shear_modulus": 2.66, "young_moduli_along_x_y_z_GPa": [162, 265, 244], "linear_compressibilities_along_x_y_z_per_TPa": [3.67, 1.37, 1.42], "longitudinal_sound_speed_km_per_s": 7.45, "transverse_sound_speed_km_per_s": 3.73, "mean_sound_speed_km_per_s": 4.18, "debye_temperature_K": 593, "minimum_lattice_thermal_conductivity_W_per_m_K": 1.9}, "structure": {"cell": {"a": 5.938, "b": 8.257, "c": 7.543}, "sites": [["In", "4a", 0, 0, 0.25], ["B", "4b", 0.5, 0, 0.25], ["B", "8j", 0.1275, 0.3094, 0], ["O", "8j", 0.0741, 0.1517, 0], ["O", "16k", 0.158, 0.396, 0.1551]], "relaxed_in": "r²SCAN", "starting_structure": "a calculated one from the Alexandria database"}, "ground_state": {"method": "r²SCAN", "program": "dft", "energy_above_hull_meV_per_atom": 91, "magnetic_order": "none"}, "run_times": {"this_property": ["r²SCAN relaxation in a fixed cell for the elastic constants, 7 runs (20 atoms, 96 k-points): from 6 s (5 steps) to 16 s (6 steps) on 16 vCPUs, summing to 74 s."]}}